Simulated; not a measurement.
{"formula": "Cs2Sc2ZrTe6", "space_group": "C2/m", "property": "orbital make-up of the electronic states", "method": {"name": "r²SCAN+rVV10, with Löwdin's projections of the states", "program": "our DFT code", "known_error": "In our tests on 61 crystals, our DFT code and VASP agreed within 0.05 eV on a centre and 1 point on a share nine times in ten, but another choice of orbitals often changes a share by 10 to 60% of itself, and typically moves a centre by 0.1 eV, or by 0.3 for an early metal's d and 0.7 for a metal's p."}, "notes": ["Our DFT code projects the states on free atoms' orbitals, made orthogonal by Löwdin's method, and our own script averages over energy, so counts and shares are approximate.", "A shell's centre is the mean energy of the middle 80% of its filled states, over all its element's atoms, and its marks are the means around their 10% and 90% points. Its count includes its share of the bonds, so a formally empty shell has one too.", "Energies are from the valence-band top, and states are counted down to −17 eV. A shell may have gaps between its marks, so its centre is a mean and needn't be a level. Weight in a distant band can pull a mark far out, and the centre too.", "The shares of the highest filled and the lowest empty state are means over any states that are degenerate with them. Those within 0.3 eV can differ, since a flatter band nearby can outweigh that state.", "The rest of the states lies in shells that aren't named, such as most elements' outer s, or in no orbital, as between the atoms. Most metals' empty p shells aren't projected on, so their neighbours' counts and shares take in part of that weight.", "The empty d shell of Cs isn't projected on, so the other atoms' shares take in part of that weight.", "The d shell of Sc is wide enough to take in part of the neighbours' states, so its weight in the filled states can be too high.", "These states are calculated without spin–orbit coupling, which would split Cs 5p and Te 5p.", "The remaining notes are on the crystal's structure and ground state.", "Without spin–orbit coupling, a narrow gap in r²SCAN+rVV10 of a compound of Sb, Te, Hg or Tl can be too wide as well as too narrow.", "With spin–orbit coupling a gap in r²SCAN+rVV10 is usually too narrow, so it needn't be nearer the real one than the gap without."], "structure": {"cell": {"a": 7.243, "b": 12.564, "c": 9.372, "beta": 105.09}, "sites": [["Cs", "4g", 0, 0.1664, 0], ["Sc", "4h", 0, 0.332, 0.5], ["Zr", "2c", 0, 0, 0.5], ["Te", "4i", 0.2735, 0, 0.3172], ["Te", "8j", 0.2297, 0.1641, 0.6839]], "relaxed_in": "r²SCAN+rVV10", "starting_structure": "a calculated one from the Alexandria database"}, "values": {"filled_shells": {"Cs 5p": {"electrons_per_atom": 6.0, "centre_eV": -9.32, "lower_mark_eV": -9.8, "upper_mark_eV": -9.1}, "Sc 3d": {"electrons_per_atom": 1.7, "centre_eV": null, "lower_mark_eV": null, "upper_mark_eV": -1.3}, "Zr 4d": {"electrons_per_atom": 2.7, "centre_eV": null, "lower_mark_eV": null, "upper_mark_eV": -1.7}, "Te 5s": {"electrons_per_atom": 1.8, "centre_eV": -10.82, "lower_mark_eV": -11.3, "upper_mark_eV": -9.4}, "Te 5p": {"electrons_per_atom": 4.7, "centre_eV": -2.3, "lower_mark_eV": -3.6, "upper_mark_eV": -1.1}}, "shares_within_0.3_eV_of_the_valence_band_top_percent": {"Te 5p": 91, "Sc 3d": 4, "Zr 4d": 3, "the rest": 2}, "shares_within_0.3_eV_of_the_conduction_band_bottom_percent": {"Zr 4d": 45, "Sc 3d": 35, "Te 5p": 10, "Te 5s": 1, "the rest": 9}, "shares_of_the_highest_filled_state_percent": {"Te 5p": 99, "the rest": 1}, "shares_of_the_lowest_empty_state_percent": {"Zr 4d": 42, "Sc 3d": 37, "Te 5p": 9, "Te 5s": 1, "the rest": 11}}, "ground_state": {"method": "r²SCAN+rVV10", "program": "our DFT code", "energy_above_hull_meV_per_atom": 0, "magnetic_order": "none"}, "notes_on_the_results": {"notes": ["Part of Sc 3d lies far down, among the s bands, which pull its lower mark down to −6.8 eV, and can pull its centre too, which comes out at −2.27 eV, so neither is given as a value.", "Part of Zr 4d lies far down, among the s bands, which pull its lower mark down to −7.3 eV, and can pull its centre too, which comes out at −2.77 eV, so neither is given as a value.", "The highest energy at which Cs 5p holds most of the states is −9.09 eV, and the next band begins 4.80 eV above that."]}, "run_times": {"this_property": ["Our DFT code, r²SCAN+rVV10 single point with density of states (11 atoms, 100 k-points, 486-point k-mesh for the density of states): 37 s on 16 vCPUs (AMD EPYC)."]}}